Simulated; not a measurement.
{"film": "amorphous In–Ga–Zn oxide (In:Ga:Zn = 2:1:2)", "defect": "one F in place of an O", "series": "F atoms in place of O in amorphous In–Ga–Zn oxide (In:Ga:Zn = 2:1:2), from site to site", "method": "Plane-wave PAW DFT in our DFT code, at the one k-point (¼, ¼, ¼) and at the film's own fixed lattice. r²SCAN found the structures, with the middle of a smooth cutoff at 330 eV in the searches and then at 540 eV. HSE06, DD-PBE0 and HISS are single points at those structures, at 510 eV. DD-PBE0 has 1/ε∞ = 0.265 of exact exchange, by the film's calculated ε∞, and HISS is a double range-separated hybrid. An even number of electrons was relaxed without spin, and then tested for a lower magnetic state in r²SCAN, but not in the hybrids. \"HSE06, relaxed\" is no single point, but has each structure converged again in HSE06. At each charge DFT relaxed starting structures about the site. Where a first round of those gave a form of the wanted sort, with an even number of electrons, a learned potential proposed more. The lowest form of that sort was taken, which needn't be the lowest in the cell. Where hops were searched, it then settled, step by step, into any lower minimum that it reaches with its charge kept, either over less than 0.2 eV or, if that minimum is no hop away, by a way no higher than its lowest hop. The film wasn't annealed about it. At +1 it's the ion F⁻ at the chosen O's site, or within 2.5 Å of it. At −1, r²SCAN searched for a form that traps two further electrons on metals, of which one lies within 4.2 Å of that site or of the ion. Where there is none, or the level (+1/−1) lies over the conduction edge, it's a shallow donor as far as this search shows, and any such trap is at most metastable. Its starts had the ion at or beside its site, so that form and level are for an ion that has had no time to diffuse away. Parting into a neutral vacancy and a distant ion is often lower, and is estimated apart, where both were calculated. That adds the vacancy's formation energy to that of the added ion that is its cell's lowest in r²SCAN, with no interaction or barrier. Charge 0 wasn't searched, since all three traps of one electron that we tested gave it to the band in a larger cell. A formation energy has the Fermi level at the same method's conduction edge, counts F from ½F₂ and O from ½O₂ at rest, and has Kumagai and Oba's correction for a charge's images. A level (q/q′) is the Fermi level at which those charges' lowest forms tie. Unless they say otherwise, levels are counted from the same method's conduction edge in the perfect cell, with its atoms at rest, so a positive one is in the band. The valence edge is that cell's highest filled level, and a level under it means that the holes would rather be in the band. Two charges' forms may lie at different places, and what is calculated from both then includes the energy of that move. The edges are from a 2×2×2 mesh through Γ. Electrons that spread over more than a quarter of the atoms are the band's, and give no value. Atoms' charges and spins, lengths and harmonic wavenumbers are r²SCAN's, the last with all but the defect's own atoms held. A free energy adds the ideal gases, those atoms' modes and an O₂'s spin states, less the chosen O's three modes for each O of the film that those atoms include or replace, and no other change in the film's vibrations or edges. To see whether the glass itself had relaxed, each of r²SCAN's forms was undone and relaxed, which can miss a gain. A form one hop away wasn't, and may include one. It's the end of a hop that was recorded, and others may end lower. In, Ga and Zn count as bonded to O, F or N within 2.65, 2.35 and 2.5 Å, and to Cl within 0.35 more. Two anions are bonded within 2.1 Å, or 2.3 with Cl. A metal's count of O leaves out an added O₂. Its bond to O is broken or made if it passes that length by 0.15 Å on both sides. Coordinates are in Å from the middle of the defect's anions, or from the O that has most of a lone hole, as are a form's distances to the chosen site and to other forms. The film's change leaves out any atom that is added or taken out, with its bonds.", "film's_making": "The film is modelled by 7 cubic, periodic and stoichiometric cells of 161 atoms, with no surface and no hydrogen of their own. A learned potential cooled each from a melt, at 10 K/ps from 1,900 to 700 K, at no pressure. 1 more of this film's cells was dropped for beginning to crystallise. r²SCAN relaxed the cells to zero pressure, though a cube keeps a shear stress of about 1 GPa, and aged them: it put a vacancy (neutral, and +2) or a proton at each O, or a hydride beside each metal atom, relaxed, undid that and relaxed again, and kept any form that was over 0.04 eV lower with no O–O or metal–metal bond. A wider search can still find lower ones. A sputtered or ALD film isn't made so, and its structure may differ.", "known_errors": "At 30 sites of ten such defects in three compositions, r²SCAN's search was repeated with up to twice the starts and other random shakes. Of their 55 forms, 51 kept their energy within 0.05 eV. The other four differed by 0.3 to 0.5 eV (20 to 35% of r²SCAN's mean gap), two each way, so a search can miss a lower form. The two that fell were among the five traps beside F or Cl, so the level (+1/−1) may well be too high, there by 0.15 eV. In cells four times as large, relaxed again in r²SCAN at the lower cutoff and with no new search, 55 formation energies moved by 0.13 eV, and 39 levels by 0.12 (root mean squares; both about 9% of that gap). Those of charged added O, of two holes and of two trapped electrons moved by up to 0.5. At the same structures, 16 r²SCAN levels differed in VASP by 0.04 eV, and 47 formation energies by 0.08 (root mean squares; 3 and 6% of that gap). From each method's conduction edge, 27 two-electron levels of added O, and of N, F or Cl in an O's place, lay on average 0.60 eV higher in r²SCAN than in the RPA with G₀W₀'s edge, and 0.42 higher in HSE06 (20 and 14% of G₀W₀'s gap). DD-PBE0's and HISS's differed from the RPA's by 2 and 4% of it (root mean squares).", "lab_check": "No energy or level of this defect in an amorphous film was compared with a measurement, so those and their trends with composition are unchecked. In crystals, the enthalpies of making ZnF₂ and GaF₃ from their metals' oxides and F₂, with O₂ given off, were compared with measured ones, at 298 K and with r²SCAN's harmonic modes. HSE06's were 2.5% off (0.05 eV for each F; a root mean square), within our bar of 0.2 eV, r²SCAN's and DD-PBE0's 3%, and HISS's 6%. In crystalline In₂O₃ and ZnO, r²SCAN's search found no form that traps further electrons. That agrees with measured films of In₂O₃ and (Mg,Zn)O, in which F is a shallow donor, though most of their F gives no carrier. HSE06's gap of amorphous InGaZnO₄ is 21% under measured ones, and DD-PBE0's and HISS's are 8 to 9% over.", "cell": {"atoms": "In28 Ga14 Zn28 O91", "side_Å": 12.74, "film's_density_g/cm³": 6.03}, "site": "cell 1, site 93 (In2Zn2), an O that was chosen at random, apart from its cell's others, though its defect then led to a lower form of the cell", "that_O_in_the_perfect_film": {"its_metals_(and_how_many_O_each_has)": "Zn at 2.00 Å (4 O), Zn at 2.10 Å (5 O), In at 2.15 Å (4 O), In at 2.18 Å (6 O)", "Bader_charge_e": -1.31, "electron's_potential_energy_over_the_mean_at_O_eV": 0.05, "atoms_within_3.5_Å_of_it_xyz": "O 0.00 0.00 0.00; Zn -0.69 1.35 1.31; Zn -0.44 -1.84 0.92; In 1.99 0.22 0.77; In -0.04 0.08 -2.18; O 1.43 -1.64 1.61; O -1.56 1.59 -1.75; In -2.79 0.15 -0.71; O -2.54 -1.46 0.72; O -1.86 -1.10 -2.20; O -0.08 3.03 0.71; O -0.94 0.37 2.96; O 1.45 -1.43 -2.45; O -2.74 1.24 1.11; O -0.24 -3.18 -0.62; O 1.21 1.75 -2.56; O 3.34 0.12 -0.71; O 1.95 1.10 2.64"}, "cell's_gap_eV": {"r²SCAN": 1.2, "HSE06": 2.3, "DD-PBE0": 3.14, "HISS": 3.21, "HSE06, relaxed": 2.35}, "calculated_static_permittivity_in_the_correction": 13.2, "charges": [{"charge": "+1", "starting_structures": "25", "it_is": "a fluoride ion", "its_anions": [{"atom": "F", "its_metals_(and_how_many_O_each_has)": "Zn at 2.09 Å (3 O), Zn at 2.24 Å (4 O), In at 2.28 Å (5 O)", "Bader_charge_e": -0.82}], "from_the_chosen_site_Å": 0.04, "film's_change": {"furthest_move": "In by 0.77 Å", "move_over_0.5_Å": "1 In and 1 O", "bonds_made": "1 In–O and 1 Ga–O"}, "atoms_within_3.5_Å_xyz": "F 0.00 0.00 0.00; Zn -0.54 1.41 1.44; Zn -0.48 -1.97 0.95; In -0.02 0.11 -2.28; O 1.39 -1.85 1.40; O -1.50 1.59 -1.73; In 2.55 -0.17 1.14; In -2.76 0.18 -0.70; O -2.47 -1.45 0.72; O -1.83 -1.08 -2.19; O -0.03 3.03 0.68; O -2.62 1.25 1.11; O -0.89 0.37 2.98; O 1.43 -1.41 -2.44; O -0.25 -3.20 -0.65; O 1.23 1.78 -2.56; O 3.33 0.13 -0.68", "its_own_atoms'_wavenumbers_cm⁻¹": [299, 280, 157], "formation_energy_eV": {"r²SCAN": -1.35, "HSE06": -1.18, "DD-PBE0": -0.82, "HISS": -0.82, "HSE06, relaxed": -1.14}, "of_which_the_images'_correction_in_r²SCAN_eV": 0.1, "to_add_for_a_free_energy_eV": {"against": "1 bar of F₂ and 0.2 bar of O₂", "100 °C": -0.08}}, {"charge": "−1", "starting_structures": "38, of which 37 shared their charge with a band, or had no bond to hold it", "it_is": "a fluoride ion, with two electrons trapped near it", "its_anions": [{"atom": "F", "its_metals_(and_how_many_O_each_has)": "Zn at 2.01 Å (3 O), In at 2.16 Å (4 O), In at 2.37 Å (5 O)", "Bader_charge_e": -0.82}], "trapped_electrons": {"of_the_highest_filled_level": "Ga with 3 O has 18% (and gains 0.62 e), In with 5 O has 13% (and gains 0.43 e)", "closest_of_those_metals": "Ga–In at 2.79 Å, against 3.43 in the perfect film"}, "from_the_chosen_site_Å": 0.82, "film's_change": {"furthest_move": "Zn by 2.50 Å", "move_over_0.5_Å": "3 Zn, 3 Ga, 5 O and 1 In", "bonds_broken": "4 In–O, 4 Ga–O and 7 Zn–O", "bonds_made": "5 In–O, 4 Ga–O and 4 Zn–O"}, "atoms_within_3.5_Å_xyz": "F 0.00 0.00 0.00; Zn -1.08 0.80 1.49; In 1.98 -0.35 0.80; In -0.20 -0.81 -2.22; O -1.73 0.81 -1.90; O -0.52 2.54 0.87; O 1.19 -2.28 1.03; In -0.54 2.43 -1.24; O 2.32 1.79 0.35; O 0.95 0.98 -2.63; Ga 0.76 -2.93 -0.68; O -2.92 0.64 0.85; O 1.64 0.20 2.77; O -1.26 -0.38 2.96; In -3.20 -0.54 -0.83; Zn 1.27 2.66 1.72; O 3.31 -0.57 -0.71", "its_own_atoms'_wavenumbers_cm⁻¹": [373, 322, 176], "trapped_electrons'_Kohn–Sham_level_from_the_conduction_edge_eV": {"r²SCAN": -0.2, "HSE06": -0.75, "DD-PBE0": -1.5, "HISS": -1.25, "HSE06, relaxed": -0.88}, "formation_energy_eV": {"r²SCAN": 1.97, "HSE06": 1.75, "DD-PBE0": 1.39, "HISS": 1.46, "HSE06, relaxed": 1.71}, "of_which_the_images'_correction_in_r²SCAN_eV": 0.03, "to_add_for_a_free_energy_eV": {"against": "1 bar of F₂ and 0.2 bar of O₂"}}], "between_the_charges'_forms_in_r²SCAN_Å": {"+1 and −1": 0.9}, "levels_from_the_conduction_edge_eV": {"(+1/−1)": {"r²SCAN": 1.66, "HSE06": 1.46, "DD-PBE0": 1.11, "HISS": 1.14, "HSE06, relaxed": 1.42}}, "stablest_of_these_charges_at_the_conduction_edge,_before_any_hop": {"r²SCAN": "+1", "HSE06": "+1", "DD-PBE0": "+1", "HISS": "+1", "HSE06, relaxed": "+1"}, "those_methods_agree_on_it": true, "notes": ["Adding this defect and undoing it lowered the cell by 0.64 eV in r²SCAN, so the search began again from the lower cell, in which the chosen O may have moved, and all values are counted from that.", "At charge −1, a lower form was kept from the search before that. Its film's change may include the difference between the two cells.", "At charge −1, in r²SCAN, the highest filled level lies over the conduction edge or within 0.3 eV of it, so in a larger cell the band may take its electrons.", "At charge −1, the film doesn't go back once the defect is undone, but in r²SCAN stays 0.71 eV over where it began.", "In r²SCAN, HSE06, DD-PBE0, HISS and relaxed HSE06 it's a shallow donor here, unless the ion can leave its site behind, and this form at −1 is at most metastable."], "note_on_the_runs": "A run of rough relaxations has up to four, with the time of all and the steps of the longest.", "run_times": ["rough r²SCAN relaxations of a search, in our DFT code, 74 runs (161 atoms): 51 to 3,014 s each on 4 vCPUs (AMD EPYC, Intel Xeon).", "relaxations with a learned potential, and not DFT, 3 runs (161 atoms): 6 to 7 s each on one shared H100.", "r²SCAN relaxation and single point, in our DFT code, 5 runs (161 atoms): 230 to 550 s each on 8 vCPUs (Intel Xeon).", "single points in HSE06, DD-PBE0, HISS, with the search for lower states, in our DFT code, 3 runs (161 atoms): 50 to 54 s each on one H100.", "HSE06 relaxation and single point, in our DFT code, 3 runs (161 atoms): 24 to 39 s each on one H100.", "r²SCAN force constants by finite differences, in our DFT code, 3 runs (161 atoms): 162 to 182 s each on 8 vCPUs (AMD EPYC).", "the molecule F₂ in each method, with its modes, in our DFT code (2 atoms): 199 s on 8 vCPUs (AMD EPYC).", "the molecule O₂ in each method, in our DFT code (2 atoms): 48 s on one H200.", "rough r²SCAN relaxations of a search, in our DFT code (161 atoms): 8 s on one H200.", "single points in r²SCAN, HSE06, DD-PBE0, HISS, with the search for lower states, in our DFT code (161 atoms): 132 s on one H100.", "single points in HSE06, with the search for lower states, in our DFT code (161 atoms): 37 s on one H100.", "r²SCAN relaxation and single point, in our DFT code (161 atoms): 17 s on one H200."]}